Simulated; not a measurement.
{"formula": "C9H10AgNO3", "space_group": "P2_1", "property": "spin–orbit splittings at the band edges", "method": {"name": "r²SCAN with spin–orbit coupling", "program": "dft", "known_error": "In our tests on 11 semiconductors with no atom heavier than tellurium, r²SCAN's split-off energies were typically 5% under the measured ones (in Carrier and Wei, arXiv:cond-mat/0403409), while its gaps are usually too narrow, and its spin splittings have had only one test against measurement (Sakano et al., arXiv:1205.3005)."}, "notes": ["The bands, and so the gap, were made self-consistent with spin–orbit coupling, with no atom moved.", "Coordinates of k are in the reciprocal axes of the conventional cell.", "The remaining notes are on the crystal's structure and ground state.", "r²SCAN+rVV10 puts Cu's and Ag's filled d levels too high, so such a compound's gap is typically 0.6 to 1.1 eV too narrow, and can close."], "structure": {"cell": {"a": 7.269, "b": 7.122, "c": 8.883, "beta": 100.73}, "sites": [["Ag", "2a", 0.0484, 0.0006, 0.1224], ["C", "2a", 0.0482, 0.8106, 0.4047], ["C", "2a", 0.0808, 0.4837, 0.2415], ["C", "2a", 0.0921, 0.0711, 0.7686], ["C", "2a", 0.1122, 0.2359, 0.6883], ["C", "2a", 0.2219, 0.7235, 0.4176], ["C", "2a", 0.2392, 0.5596, 0.335], ["C", "2a", 0.3004, 0.3284, 0.7041], ["C", "2a", 0.3576, 0.4417, 0.8531], ["C", "2a", 0.4419, 0.0088, 0.1398], ["O", "2a", 0.3151, 0.8871, 0.0954], ["O", "2a", 0.41, 0.4791, 0.3503], ["O", "2a", 0.4108, 0.1722, 0.1786], ["N", "2a", 0.2272, 0.5984, 0.8589], ["H", "2a", 0.0367, 0.9379, 0.4696], ["H", "2a", 0.0948, 0.3544, 0.1793], ["H", "2a", 0.2146, 0.01, 0.8406], ["H", "2a", 0.2233, 0.6793, 0.7637], ["H", "2a", 0.2772, 0.6843, 0.95], ["H", "2a", 0.303, 0.4231, 0.6077], ["H", "2a", 0.3456, 0.7841, 0.4882], ["H", "2a", 0.3552, 0.3509, 0.952], ["H", "2a", 0.4077, 0.2218, 0.7016], ["H", "2a", 0.4047, 0.3649, 0.2876]], "relaxed_in": "r²SCAN+rVV10", "starting_structure": "a measured one from the Crystallography Open Database"}, "values": {"r²SCAN_gap_without_the_coupling_eV": 3.44, "r²SCAN_gap_with_the_coupling_eV": 3.43, "valence_top_at": "zone-boundary point k = (0, 0, 0.5)", "conduction_bottom_at": "zone-boundary point k = (0.5, 0, 0)", "valence_spin_splitting_meV": 0, "valence_spin_splitting_coefficient_α_eV_Å": "under 0.05", "conduction_spin_splitting_meV": 0, "conduction_spin_splitting_coefficient_α_eV_Å": "under 0.05"}, "ground_state": {"method": "r²SCAN+rVV10", "program": "dft", "energy_above_hull_meV_per_atom": 184, "magnetic_order": "none"}, "notes_on_the_results": {"notes": ["Without the coupling, neither edge is a threefold level that lies clear of the other bands, so no split-off energy is given.", "Spins at the valence edge: the band's two branches lie within 1 meV of each other. Near the zone-boundary point k = (0, 0, 0.5) they have no splitting that is linear in k, or one with a coefficient under 0.05 eV Å. The fit gives about 0.026, which is too small to be resolved here.", "Spins at the conduction edge: the band's two branches lie within 1 meV of each other. Near the zone-boundary point k = (0.5, 0, 0) they have no splitting that is linear in k, or one with a coefficient under 0.05 eV Å. The fit gives about 0.012, which is too small to be resolved here."]}, "run_times": {"this_property": ["r²SCAN single point, 2 runs (48 atoms): 10 s (24 k-points) and 22 s (90 k-points) on 16 vCPUs (AMD EPYC).", "r²SCAN single point with band energies, 3 runs (48 atoms, 24 k-points): from 11 s (bands at 9 k-points) to 32 s (bands at 75 k-points) on 16 vCPUs (AMD EPYC), summing to 61 s.", "r²SCAN+SOC single point with band energies (48 atoms, 24 k-points, with a search for the band edges over many further k-points): 2.4 min on 16 vCPUs (AMD EPYC).", "Together these used 62 vCPU-minutes."]}}